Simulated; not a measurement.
{"material": "amorphous SiO₂/largely crystalline HfO₂ with an oxide layer of 50% Sc and 50% Zr", "family": "dipole layers between amorphous silica and largely crystalline hafnia", "design": {"dopant": "Sc", "codopant": "Zr", "share": 50}, "added_cations_1e14_per_cm2": {"Sc": 3.63, "Zr": 3.63}, "method": "Learned potentials made this structure. NEP89 quenched the two films, and PET-MAD relaxed them, and then, with every mass set to 25 u, melted the middle of the stack at 5000 K, held it at 3200 K for 4.5 ps, cooled it to 1400 K in 9 ps and then to 100 K, and relaxed it. r²SCAN at 500 eV (PAW, Γ point, dipole correction) then relaxed it for up to 12 steps, towards 0.12 eV/Å. Atoms tagged 0 stayed where the potentials put them, and those tagged 2 moved as one body. The undoped stacks' and crystalline oxides' values were calculated beforehand in the DFT code, with the same PAW files. A threshold shift is the vacuum step of a blank, which is the same stack with a layer of HfO₂, less this stack's.", "check_against_measurements": "This method missed its check: for six elements, differences between mean shifts were 0.32 V off, where 0.25 was allowed and predicting no change gives 0.44. That supports a large change's direction, and not its size. The other quantities are unchecked. Measured with Sc alone, in other stacks: −0.05 V for a whole film of its oxide, with fixed charge taken out (Adachi et al., ECS Transactions 11(4), 157, 2007). No measured shift was compared for Zr.", "limits": "There is no silicon channel, gate metal or fixed charge, and the layer was put at the interface by hand. The potentials have no explicit long-range electrostatics. PET-MAD's energies favour large dipoles more than r²SCAN's do, so it probably exaggerates differences between layers. The slab's free faces can set its gap. The melt's height is fixed by an assumed volume for each oxide, which the added thickness mostly repeats.", "note": "This is one small glass. Its step scatters from glass to glass by 0.6 to 1.2 V, depending on the layer, so only the mean of many is a prediction. A state's shares are as the DFT code divides it among the atoms, and another division would give other shares.", "zero_of_the_shifts": "The blank only adds HfO₂ to HfO₂, which should shift nothing, yet its vacuum step lies 0.26 ± 0.05 V from that of the stack with no layer, for an unknown cause. So the zero of these shifts is unsure by about that much, and those from the blank were mostly more negative than the measured ones. This layer's mean shift is negative from the blank and positive from the stack with no layer, so the calculation doesn't show which way it moves a threshold.", "threshold_shift_of_all_cells_V": {"mean": -0.01, "standard_error": 0.059, "cells": 127, "mean_from_the_stack_with_no_layer": 0.251}, "r2SCAN": {"vacuum_step_hafnia_less_silica_eV": -2.509, "slab_gap_eV": 3.599, "highest_filled_state_shares": {"O": 0.96, "Si": 0.01, "Hf": 0.0, "Sc": 0.0, "Zr": 0.02}, "lowest_empty_state_shares": {"O": 0.39, "Si": 0.0, "Hf": 0.61, "Sc": 0.0, "Zr": 0.0}, "threshold_shift_V": 0.124, "largest_force_left_eV_per_angstrom": 0.176, "dopants": {"Sc": {"effective_coordination_number": 5.0, "oxygen_bond_angstrom": 2.089, "share_of_its_oxygens_on_Si": 0.32, "share_of_its_oxygens_on_Hf": 0.63}, "Zr": {"effective_coordination_number": 4.74, "oxygen_bond_angstrom": 2.032, "share_of_its_oxygens_on_Si": 0.56, "share_of_its_oxygens_on_Hf": 0.12}}, "Si_O_Si_bridges": 42, "oxygens_on_one_Si": 12, "O_O_bonds": 0}, "structure_from_the_learned_potentials": {"cell_angstrom": [10.5, 10.5, 29.0], "elements": "O Si Si Si O O O Si O O O Si Si O Si O Si Si Si O Si O O Si O O O Si Si O O O O O Si O O Si O O Si O O O O Si O O Si O O O O Si O Si O O O Si Si O O Si O O O O O O O O Hf O O Hf O O O O Hf O O Hf Hf O Hf O O O Hf O Hf O O O O O Hf O Hf O O O Hf O O Hf O O Hf Hf O O Hf O O O O Hf Hf O O O O Hf O Hf O O Hf O O O Hf O O O Hf O Hf O O Hf O O O Sc Zr O Zr Zr O O O Sc O O O Sc O O O Zr Sc O", "tags": "1110001111100100011011100101100111000101100000110010101100000111001000012121221112122112221111122121211122121111212222112211112222121122222211211111111111111111111111", "positions_angstrom": [[9.149, 8.5, 19.556], [3.397, 7.927, 13.388], [6.306, 7.503, 9.208], [1.159, 3.825, 5.985], [6.919, 7.622, 6.001], [6.469, 1.469, 6.222], [10.116, 3.965, 9.847], [9.492, 2.595, 10.52], [9.798, 8.904, 12.229], [7.845, 10.306, 10.941], [3.816, 10.215, 11.318], [8.874, 3.632, 6.31], [10.361, 4.846, 8.486], [2.968, 2.134, 11.01], [3.841, 4.795, 5.789], [1.033, 4.197, 7.572], [7.846, 0.888, 6.899], [7.278, 0.992, 9.979], [2.535, 0.695, 11.605], [4.77, 3.497, 5.39], [6.215, 7.315, 12.155], [9.892, 1.207, 9.78], [0.45, 9.946, 14.358], [8.081, 8.376, 6.884], [1.217, 0.791, 8.222], [6.535, 6.196, 13.311], [1.856, 8.238, 7.402], [4.886, 9.436, 15.712], [0.449, 0.05, 9.405], [8.982, 2.022, 6.604], [10.392, 9.069, 8.854], [7.202, 8.523, 12.703], [5.462, 8.716, 9.854], [6.606, 6.751, 10.65], [2.26, 1.358, 7.119], [3.602, 4.779, 7.388], [3.718, 9.927, 8.612], [8.339, 9.651, 12.322], [2.317, 4.683, 5.196], [7.847, 2.456, 10.439], [3.583, 3.613, 11.322], [7.567, 8.204, 8.444], [1.594, 2.268, 5.97], [10.159, 4.002, 5.359], [4.715, 6.122, 5.467], [6.066, 3.047, 6.273], [3.184, 6.553, 14.172], [5.656, 0.867, 9.93], [0.318, 7.854, 7.878], [0.245, 6.421, 8.652], [1.367, 10.444, 10.732], [8.157, 9.908, 6.343], [2.502, 4.444, 12.205], [4.162, 3.597, 8.33], [9.998, 2.465, 12.041], [4.644, 10.09, 9.929], [7.372, 3.883, 5.748], [3.384, 2.216, 7.931], [7.768, 0.681, 8.485], [3.17, 9.232, 7.236], [5.41, 7.195, 6.477], [3.932, 4.129, 9.816], [4.647, 7.735, 12.348], [0.427, 8.624, 13.383], [5.585, 6.609, 7.992], [2.811, 0.039, 6.342], [4.975, 3.737, 12.13], [9.612, 7.793, 6.757], [8.996, 4.578, 7.633], [4.389, 8.449, 6.545], [5.712, 3.369, 7.845], [3.776, 9.16, 14.454], [4.258, 10.433, 23.375], [1.466, 5.306, 16.25], [5.731, 10.434, 21.99], [5.18, 10.376, 19.84], [2.966, 8.69, 23.747], [8.251, 6.932, 21.796], [9.459, 1.886, 15.357], [6.458, 8.682, 20.186], [2.274, 1.828, 18.301], [8.254, 3.433, 21.797], [1.174, 1.774, 20.113], [4.258, 3.433, 23.378], [6.843, 5.186, 22.282], [6.623, 6.907, 18.335], [2.127, 5.203, 18.217], [5.726, 6.934, 21.988], [0.159, 1.683, 23.798], [0.159, 8.684, 23.8], [7.659, 1.646, 18.507], [9.134, 5.216, 19.689], [10.125, 3.432, 19.754], [9.178, 1.658, 20.012], [4.008, 3.866, 14.79], [3.005, 10.434, 21.789], [5.406, 8.682, 23.803], [6.383, 10.366, 18.228], [9.51, 3.433, 23.378], [0.698, 6.887, 18.253], [1.592, 5.188, 22.276], [6.378, 1.615, 20.229], [3.448, 6.708, 18.397], [9.039, 3.154, 17.998], [1.596, 1.685, 22.275], [0.474, 6.936, 21.985], [8.648, 7.86, 16.579], [6.846, 1.683, 22.283], [8.916, 0.012, 18.126], [3.458, 3.725, 18.51], [7.659, 8.705, 18.2], [10.173, 6.831, 20.013], [5.73, 3.434, 21.991], [1.942, 8.388, 12.78], [1.595, 8.686, 22.273], [0.48, 10.435, 21.984], [0.157, 5.185, 23.8], [5.404, 5.185, 23.804], [1.153, 8.614, 20.16], [4.962, 3.313, 19.842], [9.508, 6.934, 23.378], [8.256, 10.427, 21.797], [5.192, 5.229, 20.351], [1.357, 10.417, 18.389], [9.268, 5.228, 16.251], [10.282, 10.418, 19.675], [3.003, 3.436, 21.794], [9.513, 10.431, 23.377], [8.217, 5.186, 23.751], [8.219, 1.686, 23.752], [2.279, 8.537, 18.33], [2.963, 5.19, 23.747], [3.944, 8.85, 19.543], [10.491, 7.306, 14.246], [6.844, 8.684, 22.281], [2.999, 6.943, 21.792], [0.478, 3.436, 21.985], [2.967, 1.686, 23.746], [4.255, 6.936, 23.376], [5.407, 1.683, 23.804], [5.138, 7.054, 19.621], [2.046, 0.948, 13.126], [8.217, 8.683, 23.754], [10.496, 6.936, 16.201], [6.995, 2.844, 13.863], [8.505, 0.295, 13.457], [5.805, 0.175, 15.257], [10.393, 3.505, 16.246], [2.386, 4.687, 14.195], [3.982, 1.402, 19.307], [0.09, 1.565, 13.68], [5.723, 4.296, 13.881], [6.512, 3.583, 18.747], [1.427, 8.467, 16.454], [0.818, 3.361, 14.424], [7.539, 4.473, 17.289], [7.109, 2.338, 16.676], [1.998, 1.501, 16.366], [1.233, 5.172, 20.135], [7.189, 6.944, 15.254], [0.938, 3.437, 18.113], [6.518, 5.201, 15.732], [5.868, 8.181, 15.941], [7.43, 1.358, 14.974], [2.116, 10.208, 15.559], [3.753, 9.671, 16.89]]}, "structure_after_r2SCAN": {"cell_angstrom": [10.5, 10.5, 29.0], "elements": "O Si Si Si O O O Si O O O Si Si O Si O Si Si Si O Si O O Si O O O Si Si O O O O O Si O O Si O O Si O O O O Si O O Si O O O O Si O Si O O O Si Si O O Si O O O O O O O O Hf O O Hf O O O O Hf O O Hf Hf O Hf O O O Hf O Hf O O O O O Hf O Hf O O O Hf O O Hf O O Hf Hf O O Hf O O O O Hf Hf O O O O Hf O Hf O O Hf O O O Hf O O O Hf O Hf O O Hf O O O Sc Zr O Zr Zr O O O Sc O O O Sc O O O Zr Sc O", "tags": "1110001111100100011011100101100111000101100000110010101100000111001000012121221112122112221111122121211122121111212222112211112222121122222211211111111111111111111111", "positions_angstrom": [[9.142, 8.12, 19.23], [3.443, 7.471, 13.196], [6.343, 7.437, 9.184], [1.159, 3.825, 5.985], [6.919, 7.622, 6.001], [6.469, 1.469, 6.222], [10.09, 3.927, 9.84], [9.487, 2.542, 10.514], [9.794, 8.577, 11.949], [7.855, 10.108, 10.812], [3.818, 10.01, 11.304], [8.874, 3.632, 6.31], [10.361, 4.846, 8.486], [3.03, 1.951, 11.025], [3.841, 4.795, 5.789], [1.033, 4.197, 7.572], [7.846, 0.888, 6.899], [7.286, 0.896, 9.984], [2.579, 0.518, 11.601], [4.77, 3.497, 5.39], [6.258, 7.007, 12.051], [9.885, 1.173, 9.746], [0.418, 9.576, 14.076], [8.081, 8.376, 6.884], [1.217, 0.791, 8.222], [6.566, 5.91, 13.235], [1.856, 8.238, 7.402], [4.98, 9.011, 15.541], [0.453, 0.032, 9.39], [8.982, 2.022, 6.604], [10.392, 9.069, 8.854], [7.212, 8.253, 12.566], [5.462, 8.599, 9.854], [6.701, 6.568, 10.533], [2.26, 1.358, 7.119], [3.602, 4.779, 7.388], [3.718, 9.927, 8.612], [8.353, 9.351, 12.128], [2.317, 4.683, 5.196], [7.842, 2.346, 10.504], [3.455, 3.506, 11.278], [7.567, 8.204, 8.444], [1.594, 2.268, 5.97], [10.159, 4.002, 5.359], [4.715, 6.122, 5.467], [6.066, 3.047, 6.273], [3.277, 6.099, 13.987], [5.665, 0.761, 9.984], [0.318, 7.854, 7.878], [0.245, 6.421, 8.652], [1.333, 10.377, 10.749], [8.157, 9.908, 6.343], [2.216, 4.196, 12.054], [4.162, 3.597, 8.33], [10.021, 2.317, 12.018], [4.664, 9.98, 9.922], [7.372, 3.883, 5.748], [3.384, 2.216, 7.931], [7.768, 0.681, 8.485], [3.17, 9.232, 7.236], [5.41, 7.195, 6.477], [3.873, 4.067, 9.821], [4.662, 7.334, 12.13], [0.414, 8.26, 13.104], [5.585, 6.609, 7.992], [2.811, 0.039, 6.342], [4.745, 3.774, 12.195], [9.612, 7.793, 6.757], [8.996, 4.578, 7.633], [4.389, 8.449, 6.545], [5.712, 3.369, 7.845], [3.912, 8.631, 14.28], [4.271, 10.016, 23.007], [1.377, 5.003, 15.94], [5.744, 10.017, 21.622], [5.137, 9.965, 19.501], [2.979, 8.274, 23.38], [8.264, 6.515, 21.428], [9.316, 1.613, 15.129], [6.446, 8.282, 19.828], [2.247, 1.429, 17.928], [8.267, 3.016, 21.429], [1.178, 1.412, 19.764], [4.272, 3.017, 23.01], [6.856, 4.769, 21.914], [6.756, 6.378, 18.166], [2.11, 4.816, 17.86], [5.739, 6.518, 21.62], [0.172, 1.266, 23.43], [0.172, 8.268, 23.433], [7.586, 1.293, 18.155], [9.12, 4.878, 19.251], [10.126, 3.03, 19.388], [9.192, 1.28, 19.66], [3.899, 3.496, 14.835], [3.018, 10.018, 21.422], [5.419, 8.265, 23.436], [6.319, 9.975, 17.904], [9.524, 3.016, 23.011], [0.745, 6.553, 17.914], [1.605, 4.771, 21.908], [6.334, 1.211, 19.886], [3.466, 6.295, 18.012], [8.914, 2.87, 17.691], [1.609, 1.268, 21.907], [0.488, 6.52, 21.618], [8.736, 7.603, 16.323], [6.859, 1.267, 21.916], [8.853, -0.374, 17.816], [3.394, 3.311, 18.17], [7.614, 8.374, 17.853], [10.2, 6.49, 19.648], [5.744, 3.018, 21.623], [1.986, 8.012, 12.645], [1.608, 8.269, 21.906], [0.493, 10.018, 21.617], [0.17, 4.768, 23.433], [5.417, 4.768, 23.436], [1.166, 8.189, 19.833], [4.891, 2.896, 19.498], [9.521, 6.517, 23.01], [8.27, 10.011, 21.43], [5.035, 4.816, 20.035], [1.319, 10.012, 18.1], [9.147, 5.064, 16.003], [10.239, 10.017, 19.338], [3.016, 3.019, 21.426], [9.526, 10.014, 23.009], [8.23, 4.769, 23.384], [8.232, 1.269, 23.385], [2.314, 8.185, 17.957], [2.976, 4.773, 23.379], [3.93, 8.4, 19.262], [10.433, 6.937, 13.922], [6.857, 8.267, 21.913], [3.012, 6.526, 21.424], [0.491, 3.019, 21.618], [2.98, 1.27, 23.379], [4.268, 6.519, 23.008], [5.42, 1.267, 23.436], [5.109, 6.622, 19.284], [2.147, 0.637, 13.157], [8.23, 8.266, 23.386], [10.536, 6.683, 15.889], [6.792, 2.568, 13.638], [8.556, -0.023, 13.271], [5.768, -0.25, 14.919], [10.158, 3.266, 15.977], [2.325, 4.286, 14.056], [3.941, 0.988, 18.964], [0.036, 1.216, 13.563], [5.603, 4.055, 13.957], [6.466, 3.235, 18.46], [1.508, 8.118, 16.065], [0.794, 2.959, 14.341], [7.597, 4.545, 17.442], [6.909, 1.751, 16.409], [2.025, 0.992, 16.04], [1.212, 4.761, 19.771], [7.347, 6.536, 15.089], [0.877, 3.037, 17.714], [6.516, 4.914, 15.712], [6.082, 7.881, 15.94], [7.311, 1.035, 14.657], [2.243, 9.848, 15.051], [3.802, 9.262, 16.665]]}, "run_times": ["melt and quench of 2 cells with the learned potential PET-MAD, 64 runs (166 atoms): 2,042 to 5,586 s each on 4 vCPUs (AMD EPYC, Intel Xeon).", "r²SCAN relaxation, 128 runs (166 atoms): 121 to 901 s each on 16 vCPUs (AMD EPYC, Intel Xeon).", "HSE06 single point, 4 runs (166 atoms): 577 to 1,641 s each on 16 vCPUs (AMD EPYC, Intel Xeon)."]}